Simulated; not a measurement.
{"formula": "Ba5(PO4)3Cl", "space_group": "P6_3/m", "property": "band gap under pressure", "method": {"name": "r²SCAN, from cells of slightly less and more volume with the shape and atoms relaxed, at 0 K", "program": "dft", "known_error": "In our tests of r²SCAN on nine mostly stiff crystals without moments, the gap's dE/d ln V was on average 1.0 eV from the measured one and its dE/dP 7 meV per GPa, though a soft crystal's error per GPa can be many times that."}, "notes": ["The remaining notes are on the crystal's structure and ground state.", "The gap in r²SCAN is typically 20 to 30% too narrow, by our tests."], "caution": "Some of these results are doubtful; see the notes after them.", "values": {"gap_slope_with_pressure_meV_per_GPa": null, "gap_slope_with_log_volume_eV": null, "least_direct_gap_slope_with_log_volume_eV": null, "hydrostatic_bulk_modulus_GPa": 66.2}, "structure": {"cell": {"a": 10.303, "c": 7.664}, "sites": [["Ba", "4f", "1/3", "2/3", 0.0009], ["Ba", "6h", 0.0148, 0.2607, 0.25], ["P", "6h", 0.4073, 0.3709, 0.25], ["O", "6h", 0.1353, 0.6579, 0.25], ["O", "6h", 0.537, 0.1181, 0.25], ["O", "12i", 0.0868, 0.3567, 0.5863], ["Cl", "2b", 0, 0, 0]], "relaxed_in": "r²SCAN", "starting_structure": "a measured one from the Crystallography Open Database"}, "ground_state": {"method": "r²SCAN", "program": "dft", "energy_above_hull_meV_per_atom": 0, "band_gap_eV": 5.86, "magnetic_order": "none"}, "notes_on_the_results": {"notes": ["With 2% less and more volume (steps of 0.02 in ln V), and the shape and atoms relaxed, the pressure changes by +1.40 and −1.25 GPa, which is a bulk modulus of 66.2 GPa. Each 1% of volume changes a by 0.39% and c by 0.22%.", "The r²SCAN gap changes by +75 meV when squeezed and by −83 meV when stretched. Those make no single slope. The squeezed side alone gives a dE/d ln V of −3.75 eV and the stretched side −4.16, and neither counts as a result.", "The least direct gap changes by +77 meV when squeezed and by −87 meV when stretched. Those make no single slope. The squeezed side alone gives a dE/d ln V of −3.85 eV and the stretched side −4.35, and neither counts as a result."]}, "run_times": {"this_property": ["r²SCAN relaxation in a fixed cell, 5 runs (42 atoms, 80 k-points): from 16 s (1 step) to 41 s (6 steps) on 16 vCPUs (AMD EPYC), summing to 2.3 min.", "r²SCAN single point with band energies, 3 runs (42 atoms, 3×3×3 k-mesh, bands at 21 k-points): 19 to 24 s each on 16 vCPUs (AMD EPYC), summing to 62 s.", "Together these used 54 vCPU-minutes."]}}